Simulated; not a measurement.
{"title": "HCl breaking the Si–O back bond of (*CH₂)₂(*O)SiF, on α-cristobalite SiO₂(101) with 4.9 single silanols per nm²", "sort": "cleavage of a back bond", "process": "chemical etching, by neutral molecules or atoms in a vacuum, with no ions, light or solvent", "equation": "(*CH₂)₂(*O)SiF + HCl(g) → (*CH₂)₂SiClF + *OH", "notation": "A star marks an atom that is bound to the rest of the solid, a dot a dangling bond, and (g) one molecule or atom in the gas.", "surface": "α-cristobalite SiO₂(101) with 4.9 single silanols per nm². CH₂ took the place of two of the O atoms that bind the reacting atom to the solid. On the reacting Si atom, F took the place of OH.", "molecules": ["HCl, hydrogen chloride"], "series": [{"series": "A molecule breaks one of a surface atom's bonds (the proton's relay: none; the surface: α-cristobalite SiO₂(101) with 4.9 single silanols per nm²; the site: 1; the bond: to *O (a back bond); the atom's end groups: F; the atom's bonds to the solid: 3; the atom's replaced neighbours: 2 CH₂)", "what_changes": "the etchant", "here": "HCl"}, {"series": "A molecule breaks one of a surface atom's bonds (the etchant: HCl; the proton's relay: none; the surface: α-cristobalite SiO₂(101) with 4.9 single silanols per nm²; the site: 1; the atom's end groups: F; the atom's bonds to the solid: 3; the atom's replaced neighbours: 2 CH₂; the kind of bond: one to the solid)", "what_changes": "the bond", "here": "to *O (a back bond)"}, {"series": "A molecule breaks one of a surface atom's bonds (the etchant: HCl; the proton's relay: none; the surface: α-cristobalite SiO₂(101) with 4.9 single silanols per nm²; the site: 1; the atom's end groups: F; the atom's bonds to the solid: 3; the kind of bond: one to the solid)", "what_changes": "the atom's replaced neighbours, and where an atom has unlike bonds the one that breaks", "here": "2 CH₂, bond to *O (a back bond)"}], "method": {"slab": "The slab was cut from the bulk crystal, with two sheets of tetrahedra. Its lowest layers are held at the bulk's places, and their cut bonds are capped with H. Its top was annealed with the learned potential PET-MAD-S 1.6, and r²SCAN+rVV10 then chose among several forms. For this record DFT relaxed all but the 40 held atoms of the slab's 115 (Si₃₂C₂H₁₉O₆₁F), in a periodic cell of 12.86 by 12.86 Å at 99° (1.63 nm²) that is 25 Å high. The cell's sides and the held atoms' places were set beforehand, with our DFT code, another plane-wave PAW code.", "dft": "Plane-wave PAW DFT in VASP 6.6.1, with a cutoff of 500 eV, the Γ point alone, Gaussian smearing of 0.01 eV and a dipole correction. Each gas is one molecule in a box, at the same cutoff. The PAW datasets are VASP's C_GW_new, Cl_h, F_GW_new, H_GW, O_GW_new and Si, whose projectors are applied in real space on slabs. Structures were converged on r²SCAN+rVV10's own forces, to 0.03 eV/Å unless a doubt says otherwise, by our optimiser, in which a learned potential only chooses the next point. Each energy is then a single point from a fresh start, with its total moment held at a whole number. Where a closed shell on a slab had orbitals that polarise easily, or a narrow gap, a start with opposed moments was tried too, and a triplet if that won, if the gap was narrow or, in r²SCAN+rVV10, if one atom had filled and empty levels close together. A molecule with a small gap was tried at other total moments. Other methods began from r²SCAN+rVV10's moments, and on a slab kept an open shell's total. The lowest state is given, and that search can miss a lower one. The values in HSE06-D3(BJ), rev-vdW-DF2 and RPBE are such single points on r²SCAN+rVV10's structures, and not those methods' own minima or saddles. RPBE has no dispersion term, so can put a state that dispersion binds, as it does a large adsorbed molecule, far too high. Short launches in RPBE start each run, seed its spins, and print the charges of r²SCAN+rVV10's orbitals, which they then hold still. Their energies and forces, of which VASP can warn, aren't used. HSE06's exact exchange is on VASP's coarser grid (PRECFOCK = Fast), which by an estimate puts about 1% of such cases off by 0.02 to 0.05 eV, or over 10% of a small value.", "search": "Paths were searched with the potential PET-MAD (PET-MAD-S 1.6, learned from r²SCAN without spin), with D3(BJ) added. From 1 choice of reacting atoms it relaxed 177 poses with the bonds half made, tried to climb from 7 of them to saddles, and drove the bonds from 16 other starts, and found 10 paths, repeats included. 5 of the lowest paths were then tried in DFT. The record gives one that runs downhill from the gas if there is one, and otherwise the lowest, preferring those without side reactions. Each saddle has a negative curvature in DFT, and was followed down on both sides. A lower path, or another reaction altogether, may exist. Any barrier between the gas and the path's start wasn't searched for in DFT. Beside those counts, a second search from 24 new starts, with another learned potential, offered DFT two further paths. The path that is given came from it. The lowest product was also sought by a second search, from new starts. Adsorbed forms were then sought again, by 114 relaxations on PET-MAD, this time also keeping those in which a proton passes to a base. DFT relaxed none of the new forms.", "clusters": "A value “on a cluster” is the slab's in HSE06-D3(BJ), plus the named method's less HSE06-D3(BJ)'s on C2H10ClFOSi2, which is cut from each structure around the reacting atoms, with H on its 5 cut bonds. A gas is its own cluster. Those runs are PySCF's, all-electron and scalar-relativistic (X2C), with density fitting and no counterpoise correction. The functionals are in x2c-TZVPPall with added diffuse functions, and the VV10 and rVV10 terms are evaluated on densities that were converged without them. CCSD(T) is on restricted Hartree–Fock orbitals in x2c-TZVPPall, with a frozen core, and without the empty natural orbitals that MP2 and HSE06 hardly fill. MP2 adds those orbitals and the step to x2c-QZVPPall with diffuse functions, without extrapolating. Whatever the cluster leaves out, such as most of a molecule's binding by dispersion, stays the hybrid's. As a test of the cut, the change from r²SCAN+rVV10 to HSE06-D3(BJ) in the reaction energy differs by 0.01 eV between cluster and slab, or 3% of that value. In six steps of deposition, ωB97M-V's values on a cluster lay a mean 0.07 eV (6%) from its values on the whole slab in our DFT code, mostly binding more, and 0.19 eV (25%) for one adsorption.", "zero_point_terms": "They are harmonic, from the vibrations of 12 atoms at and around the reacting bonds, with all the others held. DFT's are from central differences of 0.03 Å, which soften the turning of an X–H, so that a free H₂'s or HF's reads up to about 200i cm⁻¹. "}, "known_errors": ["Where 17 saddles from the same search were set against experiments, mostly for small molecules on silicon and metals, r²SCAN+rVV10's energy from the gas was off by 0.38 eV on average (70% of their mean size), and too low in 16. Against seven measured activation energies of eliminations from silanes, halodisilanes and germanes in the gas, r²SCAN+rVV10 with zero-point terms was off by 0.18 eV on average (8%), and missed our mark on the changes between like reactions (0.28 eV off, or about 100% of their mean size). On those molecules ωB97M-V (7%) and CCSD(T) (5%) met our marks. The highest step of one atom's removal didn't predict the measured activation energies of eight whole etches of Si and SiO₂, and missed our mark. Three of those, all by halogens or their atoms, had a stage for which no path to a stable product was found, and the other five were off by 0.8 eV on average (about 80%). These checks, and any counts of repeated searches, are from calculations in our DFT code, another code. The quickest 26 of 28 steps that were searched afresh in both codes had the same sort of outcome, though in one a search found only a part of the path. Their r²SCAN+rVV10 barriers and other energies differed by a mean 0.018 eV (under 2%), and by at most 0.05 eV but for two reaction energies (0.13 and 0.28 eV), whose searches probably found different products. The other 2 weren't compared.", "In a random 44 steps with a whole barrier, a harder search from another seed moved that by a mean 0.04 eV (3%), and lowered no highest saddle by over 0.05 eV, but in two it found only a barrier 0.3 or 0.5 eV (5 or 48%) higher. Of eight with a partial or stray path, it lowered one by 1.05 eV (75% of those barriers' mean). Of 11 with no barrier, it gave a saddle in one. ", "Energies are electronic ones, extrapolated to no smearing, with no zero-point, thermal or entropy terms and no spin–orbit coupling. They hold for this slab and coverage, and the slab's size wasn't varied for this case.", "A lower adsorbed form may still lie nearby. "], "doubts": ["Some of these results are doubtful; see the notes after them."], "reacting_bonds": {"mechanism_searched": "The reacting Si atom gains Cl, and the O atom from which it parts gains H.", "site_and_mechanism": "directly", "bonds_to_form": ["Si81–Cl116", "O57–H117"], "bonds_to_break": ["Cl116–H117", "Si81–O57"]}, "outcome": "One saddle was found on the path.", "values": [{"quantity": "barrier, for a later part of the step", "definition": "The energy of the saddle less that of the adsorbed complex. The path itself starts 1.85 eV above the latter, and no barrier between those two was calculated.", "eV": {"r²SCAN+rVV10": 2.05, "CCSD(T) on a cluster": 2.22, "HSE06-D3(BJ)": 2.07, "rev-vdW-DF2": 1.99, "RPBE": 2.23, "ωB97M-V on a cluster": 2.05}, "agreement": "The slab's 3 methods with dispersion span 0.08 eV, or 4% of r²SCAN+rVV10's value.", "zero_point_term_to_add_eV": {"r²SCAN+rVV10": 0.08}}, {"quantity": "saddle's energy from the gas, for a later part of the step", "definition": "The energy of the saddle less that of the reactants apart. It's negative where the saddle lies below the gas's level.", "eV": {"r²SCAN+rVV10": 1.53, "CCSD(T) on a cluster": 1.73, "HSE06-D3(BJ)": 1.56, "rev-vdW-DF2": 1.5, "RPBE": 2.07, "ωB97M-V on a cluster": 1.55}, "agreement": "The slab's 3 methods with dispersion agree on the sign, and span 0.06 eV, or 4% of r²SCAN+rVV10's value. RPBE, without dispersion, has the same sign as r²SCAN+rVV10.", "zero_point_term_to_add_eV": {"r²SCAN+rVV10": 0.14}}, {"quantity": "reverse barrier, for a part of the step", "definition": "The energy of the saddle less that of the path's end.", "eV": {"r²SCAN+rVV10": 1.08, "CCSD(T) on a cluster": 1.19, "HSE06-D3(BJ)": 1.13, "rev-vdW-DF2": 1.05, "RPBE": 1.21, "ωB97M-V on a cluster": 1.1}, "agreement": "The slab's 3 methods with dispersion span 0.08 eV, or 7% of r²SCAN+rVV10's value.", "zero_point_term_to_add_eV": {"r²SCAN+rVV10": 0.0}}, {"quantity": "adsorption energy", "definition": "The energy of the adsorbed complex less that of the reactants apart. It's negative where the gas binds, before it reacts. Only places near the reacting sites were searched.", "eV": {"r²SCAN+rVV10": -0.52, "CCSD(T) on a cluster": -0.49, "HSE06-D3(BJ)": -0.51, "rev-vdW-DF2": -0.49, "RPBE": -0.16, "ωB97M-V on a cluster": -0.5}, "agreement": "The slab's 3 methods with dispersion agree on the sign, and span 0.03 eV, or 6% of r²SCAN+rVV10's value. RPBE, without dispersion, has the same sign as r²SCAN+rVV10.", "zero_point_term_to_add_eV": {"r²SCAN+rVV10": 0.05}}, {"quantity": "reaction energy", "definition": "The energy of the path's end less that of the reactants apart. It's negative where the step releases energy. The product is the minimum in which this path ends, and may not be the lowest.", "eV": {"r²SCAN+rVV10": 0.45, "CCSD(T) on a cluster": 0.54, "HSE06-D3(BJ)": 0.43, "rev-vdW-DF2": 0.45, "RPBE": 0.86, "ωB97M-V on a cluster": 0.45}, "agreement": "The slab's 3 methods with dispersion agree on the sign, and span 0.02 eV, or 4% of r²SCAN+rVV10's value. RPBE, without dispersion, has the same sign as r²SCAN+rVV10.", "zero_point_term_to_add_eV": {"r²SCAN+rVV10": 0.14}}], "notes": ["Where two minima follow each other on the path, the saddle between them wasn't located. They can differ in conformation or in bonding.", "A separate search over sites and conformers found no product of this equation alone that lies more than 0.05 eV below this path's.", "No rate is given, since the barrier or the vibrations that were calculated don't support one."], "states": {"about": "All of these are r²SCAN+rVV10's, unless a key names another method. An atom's number is its place in the cell, and a bonded neighbour is any atom within about 1.3 times the sum of the covalent radii, which at a saddle can be a mere contact. Energies count from the surface before the step, with any arriving gas far away. An imaginary wavenumber is from DFT's curvature along a direction that the optimiser's model gave, so its size is roughly a lower limit. Stiff vibrations are the harmonic ones above 1300 cm⁻¹, of the atoms around the reacting bonds alone. A slab's gap and edges are those of the whole thin slab at its k-points, surface states and underside included, so they aren't the material's own. Where a molecule has no bound empty level, its LUMO is a state of its box. The dipole is the whole cell's, and is positive where its positive end is on top. Bader's charges are from VASP's smooth valence density, in basins that critic2 found, and in tests lay up to 0.23 e from those of our DFT code (about 6% of Si's, and 10% of H's). ", "in_order": [{"state": "the surface before the step", "is": "a minimum", "lengths_Å": {"Si81–O57": 1.63}, "stiff_vibrations_per_cm": [1368, 1382, 3019, 3024, 3078, 3079], "bonded_neighbours_Å": {"O57": "Si53 1.61, Si81 1.63", "Si81": "F115 1.60, O57 1.63, C78 1.83, C85 1.84"}, "bader_charges_e": {"O57": -1.63, "Si81": 3.04}, "gap_eV": {"r²SCAN+rVV10": 6.29, "HSE06-D3(BJ)": 7.1}, "band_edges_from_the_vacuum_eV": {"r²SCAN+rVV10": {"highest_filled": -7.67, "lowest_empty": -1.38}, "HSE06-D3(BJ)": {"highest_filled": -8.38, "lowest_empty": -1.28}}, "dipole_e_Å": 0.11, "angles_deg": {"Si81–O57–Si53": 134}}, {"state": "the arriving gas", "is": "a molecule of HCl", "lengths_Å": {"Cl116–H117": 1.28}, "stiff_vibrations_per_cm": [2979], "bonded_neighbours_Å": {"Cl116": "H117 1.28", "H117": "Cl116 1.28"}, "bader_charges_e": {"Cl116": -0.3, "H117": 0.3}, "homo_lumo_gap_eV": {"r²SCAN+rVV10": 7.79, "HSE06-D3(BJ)": 8.3}}, {"state": "the adsorbed complex", "is": "a minimum off the path, the lowest that was found with the gas whole, which may lie at another site", "energy_eV": -0.52, "lengths_Å": {"Cl116–H117": 1.31, "H117–O97": 1.79, "Cl116–H102": 2.32}, "stiff_vibrations_per_cm": [1367, 1382, 2526, 3018, 3022, 3077, 3078], "bonded_neighbours_Å": {"O97": "H101 0.97, Si73 1.64", "H102": "O98 0.97", "Cl116": "H117 1.31", "H117": "Cl116 1.31"}, "bader_charges_e": {"O97": -1.47, "H102": 0.66, "Cl116": -0.4, "H117": 0.39, "sum over the atoms from the gas": 0.0}, "gap_eV": {"r²SCAN+rVV10": 6.31, "HSE06-D3(BJ)": 7.17}, "dipole_e_Å": -0.08}, {"state": "the path's start", "is": "a minimum", "energy_eV": 1.33, "lengths_Å": {"Si81–Cl116": 4.11, "O57–H117": 0.98, "Cl116–H117": 4.7, "Si81–O57": 1.78}}, {"state": "the saddle", "is": "a saddle", "energy_eV": 1.53, "lengths_Å": {"Si81–Cl116": 2.78, "O57–H117": 0.98, "Cl116–H117": 3.83, "Si81–O57": 1.78}, "angles_deg": {"H117–Cl116–Si81": 37, "O57–Si81–Cl116": 85, "Cl116–H117–O57": 43, "Si81–O57–H117": 110}, "stiff_vibrations_per_cm": [1372, 1382, 3006, 3034, 3109, 3126, 3487], "bonded_neighbours_Å": {"O57": "H117 0.98, Si53 1.75, Si81 1.78", "Si81": "F115 1.61, O57 1.78, C85 1.83, C78 1.84", "Cl116": "none", "H117": "O57 0.98"}, "bader_charges_e": {"O57": -1.56, "Si81": 2.97, "Cl116": -0.73, "H117": 0.71, "sum over the atoms from the gas": -0.02}, "gap_eV": {"r²SCAN+rVV10": 4.99, "HSE06-D3(BJ)": 5.88}, "dipole_e_Å": -0.55}, {"state": "intermediate 1", "is": "a minimum", "energy_eV": 1.51, "lengths_Å": {"Si81–Cl116": 2.42, "O57–H117": 0.98, "Cl116–H117": 3.69, "Si81–O57": 1.82}}, {"state": "the path's end", "is": "a minimum", "energy_eV": 0.45, "lengths_Å": {"Si81–Cl116": 2.09, "O57–H117": 0.97, "Cl116–H117": 3.9, "Si81–O57": 2.78}, "stiff_vibrations_per_cm": [1382, 1390, 3013, 3029, 3093, 3098, 3704], "bonded_neighbours_Å": {"O57": "H117 0.97, Si53 1.63", "Si81": "F115 1.61, C78 1.82, C85 1.84, Cl116 2.09", "Cl116": "Si81 2.09", "H117": "O57 0.97"}, "bader_charges_e": {"O57": -1.49, "Si81": 2.93, "Cl116": -0.76, "H117": 0.68, "sum over the atoms from the gas": -0.08}, "gap_eV": {"r²SCAN+rVV10": 6.57, "HSE06-D3(BJ)": 7.39}, "dipole_e_Å": -0.06}]}, "structures": {"about": "Positions in Å of the reacting groups and the atoms that hold them, with the vacuum along +z. The minima and saddles are r²SCAN+rVV10's. The slab is periodic in its plane, so two bonded atoms may be printed a cell apart.", "the path's start": "Si53 6.45 9.69 11.32; O57 5.21 10.84 11.81; C78 3.91 13.37 12.55; Si81 5.17 12.15 13.02; C85 6.82 12.88 13.16; F115 4.63 11.36 14.26; Cl116 6.68 9.37 15.63; H117 4.33 10.43 11.71", "the saddle": "Si53 6.53 9.81 11.38; O57 5.32 10.97 11.88; C78 4.24 13.56 12.34; Si81 5.24 12.23 13.13; C85 6.89 13.01 13.29; F115 4.09 11.78 14.16; Cl116 6.25 10.29 14.85; H117 4.43 10.79 11.51", "the path's end": "Si53 6.30 10.02 11.28; O57 5.37 11.35 11.45; C78 4.00 13.75 12.46; Si81 5.10 12.97 13.69; C85 6.88 13.07 13.27; F115 4.90 13.85 15.02; Cl116 4.47 11.11 14.41; H117 5.55 12.03 10.78"}, "notes_on_the_results": {"doubts": ["Si81–O57 parted between intermediate 1 and the path's end, where no saddle was located, so the saddles given are those of other parts of the step.", "The path's start lies 1.85 eV above the adsorbed complex. No path up to it was converged, so a higher saddle may lie there.", "At the path's start Cl116–H117 parted already. No saddle was located for that, and one may lie higher."]}, "run_times": ["relaxations with the learned potential PET-MAD and D3(BJ) (115 atoms): 46 s on 8 vCPUs (Intel Xeon).", "search for the lowest product with the learned potential PET-MAD and D3(BJ) (117 atoms): 780 s on 16 vCPUs (AMD EPYC).", "search for the step's paths with the learned potential PET-MAD and D3(BJ) (117 atoms): 6,172 s on 16 vCPUs (AMD EPYC).", "starts for a second search with the learned potential PET-MAD and D3(BJ) (117 atoms): 360 s on 8 vCPUs (AMD EPYC).", "searches for saddles and their ends with a learned potential, and not DFT (117 atoms): 158 s on one shared H100.", "single points on a second search's paths with the learned potential PET-MAD and D3(BJ) (117 atoms): 146 s on 4 vCPUs (Intel Xeon).", "first guesses at the step's saddles with the learned potential PET-MAD and D3(BJ) (117 atoms): 417 s on 16 vCPUs (AMD EPYC).", "relaxations with a learned potential, and not DFT (117 atoms): 63 s on one shared H100.", "checks of the proposed structures with the learned potential PET-MAD and D3(BJ) (117 atoms): 46 s on 8 vCPUs (AMD EPYC).", "search for adsorbed complexes with the learned potential PET-MAD and D3(BJ) (117 atoms): 1,008 s on 16 vCPUs (AMD EPYC).", "single points of a molecule or a capped cluster in HSE06-D3(BJ), ωB97M-V, r²SCAN+rVV10, in a triple-zeta basis, in PySCF, 5 runs (2 to 17 atoms): 6 to 113 s each on 8 vCPUs (AMD EPYC).", "CCSD(T) of a molecule or a capped cluster in a triple-zeta basis, with MP2 in a quadruple-zeta one, in PySCF, 2 runs (2 to 15 atoms): 8 to 152 s each on 8 vCPUs (AMD EPYC).", "CCSD(T) of a molecule or a capped cluster in a triple-zeta basis, with MP2 in a quadruple-zeta one, in PySCF, 3 runs (17 atoms): 221 to 357 s each on 16 vCPUs (AMD EPYC)."]}